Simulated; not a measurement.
{"formula": "NaTlCu2F8", "space_group": "I422", "property": "relaxed structure and formation energy", "method": {"name": "r²SCAN", "program": "our DFT code", "known_error": "On oxides and halides in our tests, it missed measured formation enthalpies by 0.07 eV per atom and volumes by 1% on average. Its competing phases and elements may have used any of our builds. Put on one zero, their energies agreed within 0.13 meV per atom in nine of ten, but about one magnetic run in fifty ended in another state."}, "notes": ["A learned potential took the relaxation's first steps, and DFT finished it. No distortion of lower symmetry was looked for, except any that an order of spins or orbitals brings, so the crystal may be unstable against one.", "The values with spin–orbit coupling rest on a further run, with no atom moved and the spins started along c. All the others leave it out. In our tests on six compounds, our DFT code and VASP differed by 0.01 eV per atom on average in the coupling's effect on the formation energy.", "The hull is built from a list of measured and predicted phases of these elements, in the same method. Most of those were relaxed by a learned potential and then loosely by DFT, which in a few left the potential's cell as it was.", "In our tests the cohesive energies of 22 transition metals missed by 0.4 eV per atom on average, and a compound carries its elements' errors in proportion.", "Without spin–orbit coupling, which lowers free atoms of Tl, Pb, Bi and Po, the cohesive energy is too high.", "The formation energy is relative to bcc Na, hcp Tl, fcc Cu and F₂ molecules.", "Our list of phases has no other structure of this formula, so none was compared.", "Its gap is called direct or indirect in the zone of the magnetic cell, which is twice as large as the crystal's primitive cell and folds its bands.", "r²SCAN can choose the wrong magnetic order, or give one to a crystal that really has none."], "caution": "Some of these results are doubtful; see the notes after them.", "values": {"formation_energy_eV_per_atom": -2.118, "energy_above_hull_meV_per_atom": 0, "cohesive_energy_eV_per_atom": 3.62, "band_gap_eV": 2.08, "gap_is_direct": true, "least_direct_gap_eV": 2.08, "density_g_per_cm3": 5.8, "volume_Å3_per_atom": 12.09, "magnetic_order": "antiferromagnetic", "kind_of_order_is_decided_in_this_method": true, "net_moment_μB_per_formula_unit": 0.0, "formation_energy_with_spin_orbit_eV_per_atom": -2.106, "band_gap_with_spin_orbit_eV": 2.09, "dimensions_of_bonding": 3, "is_polar": false, "nearest_neighbours_Å": {"Cu–F": 1.89, "Tl–F": 2.27, "Na–F": 2.37}, "neighbours": {"Na": "8 F at 2.37 Å", "Tl": "8 F at 2.27 Å", "Cu": "8 F (4 at 1.89 and 4 at 2.74 Å) [CuF₄ square]", "F": "2 Cu at 1.89 and 2.74 Å, 1 Tl at 2.27 Å and 1 Na at 2.37 Å"}, "shortest_distances_of_other_pairs_Å": {"Na–Cu": 3.69, "Tl–Cu": 3.69, "Na–Tl": 3.77, "Cu–Cu": 3.77}, "lowest_mixture_of_other_formulas": [{"formula": "CuF2", "space_group": "P2_1/c", "share_of_atoms": 0.5, "formation_energy_eV_per_atom": -1.833, "structure_is_from": "the Materials Project"}, {"formula": "NaTlF4", "space_group": "P4/mmm", "share_of_atoms": 0.5, "formation_energy_eV_per_atom": -2.377, "structure_is_by_analogy": true}], "energy_above_that_mixture_meV_per_atom": -13}, "structure": {"cell": {"a": 5.334, "c": 10.201}, "sites": [["Na", "2a", 0, 0, 0], ["Tl", "2b", 0, 0, 0.5], ["Cu", "4d", 0, 0.5, 0.25], ["F", "16k", 0.1737, 0.3109, 0.622]], "relaxed_in": "r²SCAN", "before_relaxation": {"source": "a calculated one, made by putting other elements into a structure from the Materials Project or the Crystallography Open Database and relaxing it with the learned potential PET-OMat", "space_group": "I422", "cell": {"a": 5.471, "c": 10.324}, "sites": [["Na", "2a", 0, 0, 0], ["Tl", "2b", 0, 0, 0.5], ["Cu", "4d", 0, 0.5, 0.25], ["F", "16k", 0.1693, 0.3125, 0.622]]}}, "notes_on_the_results": {"notes": ["Through its 8 F, Na shares edges with 4 Tl and 8 Cu. Through its 8 F, Tl shares edges with 4 Na and 8 Cu. Through its 8 F, Cu shares edges with 4 Na, 4 Tl and 4 Cu.", "Without a U, the gap in r²SCAN of a compound with moments on an open d shell can be several times too narrow."]}, "run_times": {"relaxation_and_ground_state": ["The learned potential PET-MAD, first guess at the structure, which DFT may not use (12 atoms): 11 s on 4 vCPUs (AMD EPYC).", "Our DFT code, r²SCAN single point, 13 runs: from 4 s (12 atoms, 75 k-points, light settings) to 24 s (24 atoms, 36 k-points, spin-polarised, light settings) on 4 vCPUs, summing to 3.0 min.", "Our DFT code, r²SCAN single point, 3 runs (24 atoms, spin-polarised): from 15 s (128 k-points) to 16 s (64 k-points, light settings) on 16 vCPUs (Intel Xeon), summing to 47 s.", "Our DFT code, r²SCAN relaxation (12 atoms, 75 k-points, spin-polarised, 6 steps): 18 s on 4 vCPUs (Intel Xeon).", "Our DFT code, r²SCAN single point with band energies, 3 runs (24 atoms, spin-polarised): from 8 s (32 k-points, bands at 12 k-points) to 20 s (128 k-points, bands at 43 k-points) on 16 vCPUs, summing to 46 s.", "Our DFT code, r²SCAN+SOC single point with band energies (24 atoms, 32 k-points, bands at 12 k-points): 15 s on 16 vCPUs (AMD EPYC).", "Together these used 43 vCPU-minutes."]}}